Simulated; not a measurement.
{"series": "On bare α-Fe₂O₃(01-12), one Fe atom takes 1 of an anionic ligand", "what_changes": "the ligand", "about": "These values are gathered from the members' own records, and the series may have further members that aren't given here. A pair of members is compared in the methods that have both. The methods disagree on it if two put it in opposite orders, each by more than any stated margin, and it's otherwise too close to tell if one is within that margin. Signs are counted likewise. A percentage is null where the mean size is within the margin. Agreement between methods doesn't show that they're right.", "quantities": [{"quantity": "the energy to take up the last ligand from its acid, in eV", "methods_and_checks": ["A model of a step in thermal atomic layer etching. Materials and reagents are varied systematically, so this pair needn't be a known or workable etch. Each value is the energy of its equation's right side less the left, so a large positive one is a very unfavourable step. What isn't in square brackets is a gas. Each gas is the one written molecule, though some would condense or form dimers, as those of Al and Ga do strongly. Plane-wave PAW DFT, with no zero-point terms. Learned potentials proposed the structures, r²SCAN+rVV10 converged them, and any other method is a single point on those. RPBE has no dispersion term, so can put a state that dispersion binds, as it does a large adsorbed molecule, far too high. This sort missed our check against whether acetylacetone etches oxide powders continuously, a little or not at all, which tests only an order. Over 9 cases, the energy of an atom's whole removal from one flat face in r²SCAN+rVV10 put 7 of 20 like pairs (35%) in the measured order, where the mark was 75% and chance gives 50%. So these energies alone don't tell which oxides an acid etches. No other acid was tested. Split afterwards, 4 of 6 pairs of one valence were right, but only 3 of the other 14. The likely reason is that these energies lack the entropy of the gas that is used up, and so favour a metal that takes more ligands. With two or more ligands on the atom, one search alone can miss a far lower form. "], "members": [{"member": "HCOO", "note": "[surface] + HCOOH → [Fe with 1 HCOO, 1 H]. HSE06-D3(BJ) is less sure here.", "r²SCAN+rVV10": -2.23, "HSE06-D3(BJ)": -2.21, "rev-vdW-DF2": -1.63, "RPBE": -0.91, "ωB97M-V": -2.48}, {"member": "OCH₃", "note": "[surface] + CH₃OH → [Fe with 1 OCH₃, 1 H]. HSE06-D3(BJ) is less sure here.", "r²SCAN+rVV10": -1.3, "HSE06-D3(BJ)": -1.23, "rev-vdW-DF2": -0.98, "RPBE": -0.35, "ωB97M-V": -1.37}, {"member": "acac", "note": "[surface] + Hacac → [Fe with 1 acac, 1 H]. acac is acetylacetonate. HSE06-D3(BJ) is less sure here.", "r²SCAN+rVV10": -2.18, "HSE06-D3(BJ)": -2.11, "rev-vdW-DF2": -1.52, "RPBE": -0.35, "ωB97M-V": -2.49}, {"member": "hfac", "note": "[surface] + Hhfac → [Fe with 1 hfac, 1 H]. hfac is hexafluoroacetylacetonate. HSE06-D3(BJ) is less sure here.", "r²SCAN+rVV10": -2.47, "HSE06-D3(BJ)": -2.29, "rev-vdW-DF2": -1.69, "RPBE": -0.39, "ωB97M-V": -2.75}], "agreement": {"margin": 0.03, "all methods but RPBE": {"on_each_member's_sign": {"agree": 4, "disagree": 0}, "on_each_pair's_order": {"agree": 5, "disagree": 0, "too_close_to_tell": 1}}, "all methods": {"on_each_member's_sign": {"agree": 4, "disagree": 0}, "on_each_pair's_order": {"agree": 3, "disagree": 1, "too_close_to_tell": 2}}, "HSE06-D3(BJ) against r²SCAN+rVV10": {"on_each_member's_sign": {"agree": 4, "disagree": 0}, "on_each_pair's_order": {"agree": 6, "disagree": 0}, "mean_difference": 0.085, "mean_absolute_difference_as_percent_of_the_mean_size": 4.2, "mean_absolute_difference_in_changes_between_members_as_percent_of_their_mean_size": 13.5}, "rev-vdW-DF2 against r²SCAN+rVV10": {"on_each_member's_sign": {"agree": 4, "disagree": 0}, "on_each_pair's_order": {"agree": 6, "disagree": 0}, "mean_difference": 0.59, "mean_absolute_difference_as_percent_of_the_mean_size": 28.9, "mean_absolute_difference_in_changes_between_members_as_percent_of_their_mean_size": 40.4}, "ωB97M-V against r²SCAN+rVV10": {"on_each_member's_sign": {"agree": 4, "disagree": 0}, "on_each_pair's_order": {"agree": 5, "disagree": 0, "too_close_to_tell": 1}, "mean_difference": -0.227, "mean_absolute_difference_as_percent_of_the_mean_size": 11.1, "mean_absolute_difference_in_changes_between_members_as_percent_of_their_mean_size": 21.1}, "RPBE against r²SCAN+rVV10": {"on_each_member's_sign": {"agree": 4, "disagree": 0}, "on_each_pair's_order": {"agree": 4, "disagree": 1, "too_close_to_tell": 1}, "mean_difference": 1.54, "mean_absolute_difference_as_percent_of_the_mean_size": 75.6, "mean_absolute_difference_in_changes_between_members_as_percent_of_their_mean_size": 109.6}}}]}